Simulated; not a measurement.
{"series": "A free film of a compound in the phase polar orthorhombic (Pca2₁) with (100) faces, 6 layers of cations thick, with its lattice free, bare", "what_changes": "the compound", "about": "These values are gathered from the members' own records, and the series may have further members that aren't given here. A pair of members is compared in the methods that have both. The methods disagree on it if two put it in opposite orders, each by more than any stated margin, and it's otherwise too close to tell if one is within that margin. Signs are counted likewise. A percentage is null where the mean size is within the margin. Agreement between methods doesn't show that they're right.", "quantities": [{"quantity": "the film's energy over the compound's usual crystal, in meV per cation", "methods_and_checks": ["Single points, in VASP unless another code is named, on r²SCAN+rVV10 structures that the learned potential PET-MAD searched, at 0 K with static nuclei. One-shot HSE06 is HSE06's energy and levels on r²SCAN+rVV10's orbitals, without self-consistency. r²SCAN+rVV10's bare surface energies, as means over Wulff shapes, against 17 measured on oxides, nearly all by calorimetry on powders: 28% off on average (our mark is 25%), and 7 are too large in size; the changes between them are 79% off (mark 50%), and 37 of 49 go the right way. This missed our marks. The measurements disagree too: monoclinic ZrO2 has 3.45 J/m² by its heat of solution (Radha et al., 2009), and 1.93 by that of adsorbing water (Drazin and Castro, 2015). r²SCAN+rVV10's shifts of the outer atoms, against 18 from diffraction on TiO2, Al2O3, MgO and ZnO: 64% off on average (our mark is 40%), and 12 are too large in size; 16 of 18 have the right sign. This missed our marks. A search with twice the effort, from another seed, found a lower form, by over 0.02 J/m², in 0 of 40 bare films that keep their phase. The largest gain was 0.00 J/m², or 0% of their mean surface energy. The records give the forms so found, but a film with no such start may have missed as much."], "members": [{"member": "HfO2", "note": "It has left its phase, as it was cut, and its middle fits the polar orthorhombic (Pmn2₁) crystal. The levels' k-mesh misses the film's lowest empty level, so its electron affinity and gap aren't given.", "r²SCAN+rVV10": 449.1, "r²SCAN": 393.9, "PBEsol": 370.0, "LDA": 422.4, "one-shot HSE06": 360.8, "HSE06": 360.0}, {"member": "ZrO2", "note": "It has left its phase, as it was cut.", "r²SCAN+rVV10": 376.3, "r²SCAN": 314.0, "PBEsol": 294.6, "LDA": 363.6, "one-shot HSE06": 277.0, "HSE06": 277.3}, {"member": "Hf0.5Zr0.5O2", "note": "It has left its phase, as it was cut.", "r²SCAN+rVV10": 399.9, "r²SCAN": 335.7, "PBEsol": 314.6, "LDA": 382.3, "one-shot HSE06": 295.3, "HSE06": 294.9}], "agreement": {"margin": 3.0, "all methods": {"on_each_member's_sign": {"agree": 3, "disagree": 0}, "on_each_pair's_order": {"agree": 3, "disagree": 0}}, "r²SCAN against r²SCAN+rVV10": {"on_each_member's_sign": {"agree": 3, "disagree": 0}, "on_each_pair's_order": {"agree": 3, "disagree": 0}, "mean_difference": -60.6, "mean_absolute_difference_as_percent_of_the_mean_size": 14.8, "mean_absolute_difference_in_changes_between_members_as_percent_of_their_mean_size": 12.4}, "PBEsol against r²SCAN+rVV10": {"on_each_member's_sign": {"agree": 3, "disagree": 0}, "on_each_pair's_order": {"agree": 3, "disagree": 0}, "mean_difference": -82.0, "mean_absolute_difference_as_percent_of_the_mean_size": 20.1, "mean_absolute_difference_in_changes_between_members_as_percent_of_their_mean_size": 8.5}, "LDA against r²SCAN+rVV10": {"on_each_member's_sign": {"agree": 3, "disagree": 0}, "on_each_pair's_order": {"agree": 3, "disagree": 0}, "mean_difference": -19.0, "mean_absolute_difference_as_percent_of_the_mean_size": 4.7, "mean_absolute_difference_in_changes_between_members_as_percent_of_their_mean_size": 19.2}, "one-shot HSE06 against r²SCAN+rVV10": {"on_each_member's_sign": {"agree": 3, "disagree": 0}, "on_each_pair's_order": {"agree": 3, "disagree": 0}, "mean_difference": -97.4, "mean_absolute_difference_as_percent_of_the_mean_size": 23.8, "mean_absolute_difference_in_changes_between_members_as_percent_of_their_mean_size": 22.4}, "HSE06 against r²SCAN+rVV10": {"on_each_member's_sign": {"agree": 3, "disagree": 0}, "on_each_pair's_order": {"agree": 3, "disagree": 0}, "mean_difference": -97.7, "mean_absolute_difference_as_percent_of_the_mean_size": 23.9, "mean_absolute_difference_in_changes_between_members_as_percent_of_their_mean_size": 21.8}}}, {"quantity": "the film's gap, in eV", "methods_and_checks": ["Single points, in VASP unless another code is named, on r²SCAN+rVV10 structures that the learned potential PET-MAD searched, at 0 K with static nuclei. One-shot HSE06 is HSE06's energy and levels on r²SCAN+rVV10's orbitals, without self-consistency. The crystals' ionisation energies in HSE06, one-shot or self-consistent, against 9 from photoemission on oxides and GaN: 7% off on average (our mark is 10%), and 3 are too large in size; the changes between them are 71% off (mark 50%), and 24 of 27 go the right way. This missed our marks. A search with twice the effort, from another seed, found a lower form, by over 0.02 J/m², in 0 of 40 bare films that keep their phase. The largest gain was 0.00 J/m², or 0% of their mean surface energy. The records give the forms so found, but a film with no such start may have missed as much. One-shot gaps are wider than self-consistent ones by 10% in TiO2, 32% in CeO2, and within 5% of them in our other compounds that had both."], "members": [{"member": "HfO2", "note": "It has left its phase, as it was cut, and its middle fits the polar orthorhombic (Pmn2₁) crystal. The levels' k-mesh misses the film's lowest empty level, so its electron affinity and gap aren't given."}, {"member": "ZrO2", "note": "It has left its phase, as it was cut.", "r²SCAN+rVV10": 4.61, "one-shot HSE06": 5.86, "HSE06": 5.74}, {"member": "Hf0.5Zr0.5O2", "note": "It has left its phase, as it was cut.", "r²SCAN+rVV10": 4.81, "one-shot HSE06": 6.09, "HSE06": 5.97}], "agreement": {"margin": 0.05, "all methods": {"on_each_member's_sign": {"agree": 2, "disagree": 0}, "on_each_pair's_order": {"agree": 1, "disagree": 0}}, "one-shot HSE06 against r²SCAN+rVV10": {"on_each_member's_sign": {"agree": 2, "disagree": 0}, "on_each_pair's_order": {"agree": 1, "disagree": 0}, "mean_difference": 1.27, "mean_absolute_difference_as_percent_of_the_mean_size": 26.9, "mean_absolute_difference_in_changes_between_members_as_percent_of_their_mean_size": 15.0}, "HSE06 against r²SCAN+rVV10": {"on_each_member's_sign": {"agree": 2, "disagree": 0}, "on_each_pair's_order": {"agree": 1, "disagree": 0}, "mean_difference": 1.15, "mean_absolute_difference_as_percent_of_the_mean_size": 24.3, "mean_absolute_difference_in_changes_between_members_as_percent_of_their_mean_size": 15.0}}}, {"quantity": "the mean strain of the free lattice, in per cent", "methods_and_checks": ["Single points, in VASP unless another code is named, on r²SCAN+rVV10 structures that the learned potential PET-MAD searched, at 0 K with static nuclei. One-shot HSE06 is HSE06's energy and levels on r²SCAN+rVV10's orbitals, without self-consistency. It hasn't been checked against measurements. A search with twice the effort, from another seed, found a lower form, by over 0.02 J/m², in 0 of 40 bare films that keep their phase. The largest gain was 0.00 J/m², or 0% of their mean surface energy. The records give the forms so found, but a film with no such start may have missed as much."], "members": [{"member": "HfO2", "note": "It has left its phase, as it was cut, and its middle fits the polar orthorhombic (Pmn2₁) crystal. The levels' k-mesh misses the film's lowest empty level, so its electron affinity and gap aren't given.", "r²SCAN+rVV10": 0.81}, {"member": "ZrO2", "note": "It has left its phase, as it was cut.", "r²SCAN+rVV10": 1.4}, {"member": "Hf0.5Zr0.5O2", "note": "It has left its phase, as it was cut.", "r²SCAN+rVV10": 1.45}]}]}